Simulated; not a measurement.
{"formula": "BaWO4", "space_group": "I4_1/a", "property": "the band gap in LAK, TASK, mTASK or HLE17, semilocal stand-ins for a hybrid", "method": {"name": "a meta-GGA made for gaps, starting from the crystal as relaxed in r²SCAN", "program": "VASP 6.6.1", "settings": {"functional": "mTASK"}, "run_in": "mTASK", "in_general": "Each meta-GGA is self-consistent on the ground state's structure and magnetic order, without spin–orbit coupling. In our tests against measured gaps, mean errors for s–p semiconductors and wide-gap insulators were: TASK +0.1 and −0.5 eV, mTASK +0.4 and +0.5, LAK −0.2 and −2.4, HLE17 −0.3 and −1.7, and r²SCAN −0.6 and −2.5. All were low for oxides with empty d shells, and TASK averaged −0.7 in oxides and fluorides. VASP gives the levels, and our own scripts find the band edges. Any check in GPAW calls Libxc through a wrapper of our own for LAK and HLE17, and makes some of its PAW files afresh."}, "values": {"band_gap_in_mTASK_in_eV": 6.11, "excess_of_the_least_direct_gap_over_the_band_gap_in_mTASK_in_eV": 0.03}, "structure": {"origin_choice": 2, "cell": {"a": 5.644, "c": 12.687}, "sites": [["Ba", "4a", 0, 0.25, 0.125], ["W", "4b", 0, 0.25, 0.625], ["O", "16f", 0.125, 0.0196, 0.7036]], "relaxed_in": "r²SCAN", "starting_structure": "a calculated one from the Materials Project"}, "notes_on_the_results": {"notes": ["Band gap in mTASK, by VASP, on the structure that r²SCAN gave: 6.11 eV, indirect, from Γ to a point near k = (0.39, 0.38, 1). The least direct gap is 6.14 eV, at Γ. Here k is in the reciprocal axes of the conventional cell.", "Band gap in r²SCAN itself, by our DFT code in the ground state: 5.25 eV, indirect, from Γ to the zone-boundary point k = (0, 0, 1)."]}, "run_times": {"this_calculation": ["VASP, mTASK ground state and band-edge search (12 atoms, 4×4×4 k-mesh): 2.8 min on 16 vCPUs (AMD EPYC)."]}}